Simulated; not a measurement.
{"material": "amorphous SiO₂/largely crystalline HfO₂ with an oxide layer of 75% Pa and 25% Nb", "family": "dipole layers between amorphous silica and largely crystalline hafnia", "design": {"dopant": "Nb", "codopant": "Pa", "share": 75}, "added_cations_1e14_per_cm2": {"Nb": 1.81, "Pa": 5.44}, "method": "Learned potentials made this structure. NEP89 quenched the two films, and PET-MAD relaxed them, and then, with every mass set to 25 u, melted the middle of the stack at 5000 K, held it at 3200 K for 4.5 ps, cooled it to 1400 K in 9 ps and then to 100 K, and relaxed it. r²SCAN at 500 eV (PAW, Γ point, dipole correction) then relaxed it for up to 12 steps, towards 0.12 eV/Å. Atoms tagged 0 stayed where the potentials put them, and those tagged 2 moved as one body. The undoped stacks' and crystalline oxides' values were calculated beforehand in the DFT code, with the same PAW files. A threshold shift is the vacuum step of a blank, which is the same stack with a layer of HfO₂, less this stack's.", "check_against_measurements": "This method missed its check: for six elements, differences between mean shifts were 0.32 V off, where 0.25 was allowed and predicting no change gives 0.44. That supports a large change's direction, and not its size. The other quantities are unchecked. No measured shift was compared for Nb. No measured shift was compared for Pa.", "limits": "There is no silicon channel, gate metal or fixed charge, and the layer was put at the interface by hand. The potentials have no explicit long-range electrostatics. PET-MAD's energies favour large dipoles more than r²SCAN's do, so it probably exaggerates differences between layers. The slab's free faces can set its gap. The melt's height is fixed by an assumed volume for each oxide, which the added thickness mostly repeats.", "note": "This is one small glass. Its step scatters from glass to glass by 0.6 to 1.2 V, depending on the layer, so only the mean of many is a prediction. A state's shares are as the DFT code divides it among the atoms, and another division would give other shares.", "zero_of_the_shifts": "The blank only adds HfO₂ to HfO₂, which should shift nothing, yet its vacuum step lies 0.26 ± 0.05 V from that of the stack with no layer, for an unknown cause. So the zero of these shifts is unsure by about that much, and those from the blank were mostly more negative than the measured ones. This layer's mean shift is negative from the blank and positive from the stack with no layer, so the calculation doesn't show which way it moves a threshold.", "threshold_shift_of_all_cells_V": {"mean": -0.155, "standard_error": 0.06, "cells": 128, "mean_from_the_stack_with_no_layer": 0.11}, "r2SCAN": {"vacuum_step_hafnia_less_silica_eV": -0.76, "slab_gap_eV": 2.496, "highest_filled_state_shares": {"Si": 0.0, "O": 0.95, "Hf": 0.05, "Pa": 0.0, "Nb": 0.0}, "lowest_empty_state_shares": {"Si": 0.0, "O": 0.13, "Hf": 0.0, "Pa": 0.79, "Nb": 0.08}, "threshold_shift_V": -1.024, "largest_force_left_eV_per_angstrom": 0.109, "dopants": {"Nb": {"effective_coordination_number": 4.22, "oxygen_bond_angstrom": 1.881, "share_of_its_oxygens_on_Si": 0.33, "share_of_its_oxygens_on_Hf": 0.11}, "Pa": {"effective_coordination_number": 4.87, "oxygen_bond_angstrom": 2.153, "share_of_its_oxygens_on_Si": 0.31, "share_of_its_oxygens_on_Hf": 0.35}}, "Si_O_Si_bridges": 43, "oxygens_on_one_Si": 10, "O_O_bonds": 0}, "structure_from_the_learned_potentials": {"cell_angstrom": [10.5, 10.5, 30.0], "elements": "Si Si Si O O Si O Si O O O O O Si O Si O Si O O O Si O O Si O O O O O Si Si Si O Si Si O Si O O O O Si O Si O O O O O Si Si O O O Si Si O O O Si O O Si O O O O O O O O O O Hf O Hf Hf Hf O O Hf O O O O O O Hf Hf O Hf Hf O O Hf Hf O O Hf Hf Hf O O O Hf O Hf O Hf Hf O O O O O Hf O O Hf O O O O O O O O O O Hf O O O O O Hf O O Hf O O O Hf Pa Pa O O O O O O O O O O Pa O O Nb O O O O Pa O Nb O O Pa O Pa", "tags": "0111111110000101010111011111001000110011111001111100000000010000100101112111222211211221122121221212212121112212111211221111212112112221212222211111111111111111111111111111", "positions_angstrom": [[6.223, 4.49, 6.622], [6.275, 4.214, 9.741], [8.557, 2.473, 10.542], [4.498, 2.871, 12.721], [1.42, 7.664, 13.566], [1.968, 4.949, 10.676], [1.082, 4.91, 9.33], [0.385, 6.827, 12.56], [5.932, 3.188, 15.068], [4.187, 0.811, 5.971], [7.568, 8.087, 6.073], [6.368, 3.982, 8.149], [7.666, 4.291, 5.874], [3.624, 7.424, 11.13], [9.73, 7.758, 7.554], [4.543, 3.46, 14.25], [4.166, 2.169, 8.165], [9.978, 0.442, 12.315], [9.373, 4.705, 7.808], [9.074, 1.69, 11.828], [8.437, 1.413, 15.678], [9.895, 1.859, 15.07], [4.89, 8.663, 6.426], [9.715, 5.929, 19.017], [7.536, 9.176, 11.922], [6.64, 5.734, 10.03], [7.608, 7.844, 11.001], [6.942, 10.311, 10.88], [3.679, 10.112, 8.264], [10.27, 10.38, 7.281], [7.464, 0.123, 9.363], [9.988, 9.17, 8.295], [6.169, 7.696, 6.882], [6.127, 0.39, 8.446], [6.452, 7.31, 10.012], [4.022, 2.804, 11.154], [9.416, 6.224, 5.524], [9.2, 7.764, 6.019], [9.726, 3.493, 10.185], [2.514, 3.445, 11.054], [2.691, 8.769, 19.231], [1.153, 5.506, 11.967], [1.114, 9.016, 10.594], [8.571, 9.499, 8.972], [10.389, 3.931, 8.82], [5.057, 7.852, 10.594], [8.333, 1.481, 9.293], [7.196, 3.296, 10.713], [3.108, 6.082, 10.388], [9.726, 6.315, 13.546], [9.216, 4.729, 6.178], [3.746, 9.859, 6.644], [6.428, 7.874, 8.505], [5.076, 3.48, 6.016], [2.205, 9.547, 6.104], [0.645, 10.102, 5.948], [0.906, 2.618, 6.279], [0.977, 9.071, 8.915], [0.717, 1.18, 5.476], [4.814, 3.896, 10.28], [3.995, 2.358, 6.545], [5.842, 6.102, 6.583], [2.51, 2.918, 6.153], [4.596, 0.791, 8.927], [4.288, 1.297, 10.485], [0.59, 2.769, 7.899], [10.373, 3.712, 5.602], [2.656, 8.698, 10.905], [10.183, 8.895, 5.253], [6.794, 8.916, 13.324], [6.32, 6.102, 18.855], [3.803, 7.114, 12.7], [9.734, 4.546, 22.925], [4.213, 9.858, 17.432], [8.035, 4.607, 19.334], [3.122, 7.7, 15.628], [0.985, 0.411, 23.218], [6.234, 8.32, 24.315], [2.73, 3.073, 24.317], [6.234, 9.793, 22.926], [7.968, 3.195, 20.857], [9.726, 2.061, 20.596], [6.233, 1.821, 22.732], [1.002, 0.675, 21.085], [0.917, 5.902, 21.047], [4.482, 1.776, 24.69], [0.984, 1.781, 24.69], [2.544, 0.877, 18.983], [6.259, 2.095, 20.588], [9.733, 3.075, 24.317], [2.735, 9.796, 22.931], [9.718, 7.285, 20.583], [6.23, 3.072, 24.317], [2.698, 5.91, 19.184], [0.984, 7.029, 24.691], [9.737, 8.324, 24.319], [4.384, 9.809, 19.483], [2.734, 1.824, 22.732], [4.592, 2.072, 17.207], [4.483, 0.41, 23.217], [4.481, 5.658, 23.21], [8.051, 9.864, 19.357], [6.237, 7.07, 22.728], [4.598, 5.881, 21.018], [7.979, 1.777, 24.688], [0.898, 9.877, 19.395], [9.719, 0.696, 19.147], [2.696, 2.077, 20.602], [7.984, 7.027, 24.684], [0.983, 5.663, 23.214], [6.246, 7.343, 20.594], [0.98, 4.224, 24.744], [7.851, 9.617, 17.238], [4.438, 3.184, 20.776], [1.015, 3.216, 20.733], [4.482, 4.218, 24.738], [0.909, 4.689, 19.266], [9.688, 3.436, 19.061], [9.74, 1.826, 22.733], [2.734, 8.322, 24.317], [9.724, 8.686, 19.09], [1.691, 5.241, 14.653], [5.659, 7.9, 15.831], [7.929, 0.657, 21.06], [7.982, 4.219, 24.739], [7.942, 5.885, 21.004], [9.736, 9.796, 22.93], [7.984, 8.414, 20.864], [6.161, 8.887, 19.21], [6.233, 4.543, 22.925], [2.656, 7.302, 20.641], [2.888, 10.255, 14.972], [4.485, 7.025, 24.684], [2.732, 7.073, 22.73], [9.744, 7.075, 22.731], [0.926, 8.425, 20.905], [7.982, 5.658, 23.212], [6.571, 0.966, 18.841], [2.73, 4.546, 22.928], [7.983, 0.408, 23.217], [4.486, 9.466, 24.742], [7.982, 9.468, 24.743], [0.986, 9.472, 24.747], [4.459, 4.702, 19.358], [10.122, 5.348, 15.568], [1.062, 9.016, 15.501], [0.628, 1.64, 16.117], [0.309, 7.084, 16.294], [1.067, 9.731, 17.313], [4.451, 8.37, 20.94], [1.004, 4.244, 17.148], [0.68, 10.445, 11.308], [0.197, 7.815, 11.247], [7.962, 6.592, 15.78], [9.595, 9.21, 14.872], [6.219, 3.522, 19.064], [6.581, 1.951, 16.795], [4.565, 4.921, 17.216], [10.447, 0.938, 13.789], [3.013, 6.42, 14.281], [2.763, 3.438, 18.9], [3.243, 2.909, 15.053], [4.517, 0.675, 20.982], [9.012, 9.661, 12.351], [6.227, 5.709, 16.482], [4.494, 5.122, 14.36], [4.397, 9.474, 15.741], [9.76, 3.446, 14.73], [7.701, 4.251, 17.113], [7.612, 8.982, 15.374], [5.883, 0.139, 15.422], [2.41, 2.466, 16.934]]}, "structure_after_r2SCAN": {"cell_angstrom": [10.5, 10.5, 30.0], "elements": "Si Si Si O O Si O Si O O O O O Si O Si O Si O O O Si O O Si O O O O O Si Si Si O Si Si O Si O O O O Si O Si O O O O O Si Si O O O Si Si O O O Si O O Si O O O O O O O O O O Hf O Hf Hf Hf O O Hf O O O O O O Hf Hf O Hf Hf O O Hf Hf O O Hf Hf Hf O O O Hf O Hf O Hf Hf O O O O O Hf O O Hf O O O O O O O O O O Hf O O O O O Hf O O Hf O O O Hf Pa Pa O O O O O O O O O O Pa O O Nb O O O O Pa O Nb O O Pa O Pa", "tags": "0111111110000101010111011111001000110011111001111100000000010000100101112111222211211221122121221212212121112212111211221111212112112221212222211111111111111111111111111111", "positions_angstrom": [[6.223, 4.49, 6.622], [6.28, 4.177, 9.746], [8.58, 2.451, 10.54], [4.464, 2.696, 12.683], [1.415, 7.521, 13.506], [2.016, 4.907, 10.598], [1.087, 4.915, 9.287], [0.354, 6.705, 12.503], [5.842, 2.888, 15.063], [4.187, 0.811, 5.971], [7.568, 8.087, 6.073], [6.368, 3.982, 8.149], [7.666, 4.291, 5.874], [3.649, 7.334, 11.089], [9.73, 7.758, 7.554], [4.466, 3.187, 14.232], [4.166, 2.169, 8.165], [9.963, 0.337, 12.248], [9.373, 4.705, 7.808], [9.095, 1.623, 11.804], [8.405, 1.07, 15.638], [9.861, 1.505, 15.061], [4.89, 8.663, 6.426], [9.61, 5.22, 18.842], [7.514, 9.104, 11.856], [6.587, 5.703, 10.042], [7.656, 7.802, 10.909], [6.925, 10.278, 10.861], [3.679, 10.112, 8.264], [10.27, 10.38, 7.281], [7.461, 0.117, 9.354], [9.988, 9.17, 8.295], [6.169, 7.696, 6.882], [6.127, 0.39, 8.446], [6.45, 7.276, 9.99], [4.004, 2.721, 11.123], [9.416, 6.224, 5.524], [9.2, 7.764, 6.019], [9.753, 3.471, 10.19], [2.518, 3.394, 10.984], [2.558, 7.973, 19.074], [1.242, 5.456, 11.913], [1.113, 8.92, 10.573], [8.571, 9.499, 8.972], [10.389, 3.931, 8.82], [5.074, 7.838, 10.6], [8.331, 1.476, 9.286], [7.235, 3.292, 10.716], [3.168, 6.016, 10.279], [9.71, 6.153, 13.474], [9.216, 4.729, 6.178], [3.746, 9.859, 6.644], [6.428, 7.874, 8.505], [5.076, 3.48, 6.016], [2.205, 9.547, 6.104], [0.645, 10.102, 5.948], [0.906, 2.618, 6.279], [0.977, 9.071, 8.915], [0.717, 1.18, 5.476], [4.837, 3.805, 10.291], [3.995, 2.358, 6.545], [5.842, 6.102, 6.583], [2.51, 2.918, 6.153], [4.596, 0.791, 8.927], [4.259, 1.221, 10.475], [0.59, 2.769, 7.899], [10.373, 3.712, 5.602], [2.647, 8.589, 10.919], [10.183, 8.895, 5.253], [6.758, 8.722, 13.217], [6.236, 5.442, 18.73], [3.824, 6.913, 12.642], [9.626, 3.788, 22.785], [4.342, 9.174, 17.42], [7.937, 3.913, 19.22], [3.064, 7.448, 15.519], [0.877, -0.347, 23.078], [6.126, 7.561, 24.175], [2.622, 2.315, 24.177], [6.126, 9.035, 22.786], [7.858, 2.487, 20.726], [9.623, 1.338, 20.467], [6.126, 1.063, 22.592], [0.91, -0.048, 20.955], [0.796, 5.154, 20.889], [4.374, 1.018, 24.55], [0.876, 1.023, 24.55], [2.563, 0.1, 18.925], [6.188, 1.36, 20.455], [9.626, 2.317, 24.177], [2.627, 9.038, 22.791], [9.622, 6.556, 20.453], [6.123, 2.313, 24.177], [2.592, 5.146, 19.063], [0.876, 6.271, 24.551], [9.629, 7.566, 24.179], [4.202, 9.061, 19.443], [2.626, 1.065, 22.592], [4.497, 1.428, 16.993], [4.376, -0.349, 23.077], [4.374, 4.9, 23.07], [7.975, 9.138, 19.192], [6.129, 6.311, 22.588], [4.508, 5.148, 20.868], [7.872, 1.018, 24.548], [0.811, 9.146, 19.322], [9.646, -0.035, 19.039], [2.608, 1.355, 20.487], [7.877, 6.268, 24.544], [0.875, 4.904, 23.074], [6.144, 6.655, 20.487], [0.872, 3.465, 24.604], [7.815, 8.779, 17.108], [4.343, 2.46, 20.622], [0.913, 2.48, 20.564], [4.374, 3.459, 24.598], [0.794, 3.964, 19.108], [9.561, 2.712, 18.917], [9.632, 1.067, 22.593], [2.627, 7.564, 24.177], [9.665, 7.958, 18.962], [1.654, 4.994, 14.518], [5.635, 7.396, 15.608], [7.808, -0.068, 20.909], [7.874, 3.461, 24.599], [7.848, 5.17, 20.867], [9.628, 9.038, 22.79], [7.909, 7.693, 20.714], [6.05, 8.263, 19.189], [6.125, 3.785, 22.785], [2.533, 6.538, 20.514], [2.925, 10.092, 15.213], [4.377, 6.266, 24.544], [2.625, 6.315, 22.59], [9.636, 6.317, 22.591], [0.828, 7.689, 20.816], [7.875, 4.9, 23.072], [6.675, 0.371, 18.614], [2.623, 3.787, 22.788], [7.876, -0.35, 23.077], [4.378, 8.708, 24.602], [7.874, 8.71, 24.603], [0.878, 8.713, 24.607], [4.348, 3.986, 19.229], [10.174, 4.992, 15.553], [1.028, 8.799, 15.392], [0.551, 1.082, 16.09], [0.266, 6.779, 16.122], [1.046, 9.21, 17.258], [4.306, 7.621, 20.854], [0.948, 3.732, 16.984], [0.676, 10.35, 11.271], [0.181, 7.72, 11.206], [7.881, 6.0, 15.695], [9.552, 9.044, 14.885], [6.114, 2.805, 18.908], [6.585, 1.53, 16.76], [4.483, 4.32, 17.117], [10.466, 0.723, 13.73], [2.98, 6.172, 14.17], [2.654, 2.687, 18.731], [3.147, 2.588, 14.954], [4.457, -0.041, 20.873], [8.982, 9.577, 12.306], [6.12, 5.173, 16.402], [4.431, 4.85, 14.342], [4.462, 9.069, 15.702], [9.795, 3.102, 14.745], [7.554, 3.631, 17.032], [7.644, 8.329, 15.2], [6.019, -0.382, 15.445], [2.446, 1.804, 16.771]]}, "run_times": ["melt and quench of 2 cells with the learned potential PET-MAD, 64 runs (172 atoms): 2,257 to 5,533 s each on 4 vCPUs (AMD EPYC, Intel Xeon).", "r²SCAN relaxation, 128 runs (172 atoms): 308 to 2,374 s each on 16 vCPUs (AMD EPYC, Intel Xeon).", "HSE06 single point, 4 runs (172 atoms): 555 to 691 s each on 16 vCPUs (AMD EPYC)."]}